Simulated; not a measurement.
{"property": "how strain changes a point defect's energies", "host": "B2 NiAl", "formula": "NiAl", "defect": "Ge on a site of Ni", "symbol": "Ge_Ni", "method": "Plane-wave PAW DFT, in a supercell of 128 sites with 6×6×6 k-points, Methfessel–Paxton smearing of 0.2 eV and the defect's own symmetry, at 0 K and without vibrations, dispersion or spin–orbit coupling. It started on that site and was rattled and relaxed, and no other site was searched. PBEsol relaxed the atoms to 0.005 eV/Å without strain, and to 0.01 at each strain of the series. r²SCAN and RPBE each moved the atoms again, without strain. Each method has its own lattice and elastic constants, and its cutoff's middle is 390 eV in PBEsol, 570 eV in r²SCAN and 390 eV in RPBE. Each relaxed cell was searched for lower electronic states of that symmetry. A strained one starts from the unstrained structure and magnetic order, so another form may come lower under strain. Dipoles come from the stress less the perfect supercell's, averaged over the defect's own symmetry.", "known_error": "On about 4×4×4 k-points the main method (PBEsol, or RPBE in Fe, Co and Ni) missed 63 measured volumes of solutes and vacancies in elemental metals by just over 25% of their mean size on average, with every clear sign right, which narrowly fails a mark that was set beforehand. It was worst in iron and for both vacancies that were checked, whose contractions came out about twice the measured ones. No compound was checked. The series' departures from straight lines depend on the k-mesh, and are unsure.", "definitions": "Strain and stress are positive in tension. The conventional cell's a lies along x and its b in the plane of x and y, and tensors are listed as xx, yy, zz, yz, xz and xy. The elastic dipole is minus the formation energy's slope in the strain, with the atoms' chemical potentials fixed. The relaxation volume is that energy's slope in the pressure, where 1 Å³ is 6.24 meV/GPa. It's the crystal's change of volume at a fixed number of sites. An atom's listed neighbours are only its nearest, and may leave out bonds that are over about a tenth longer. Under biaxial strain the crystal is a film on the named plane with a free face, and under uniaxial stress a bar along the named direction with free sides, both by linear elasticity.", "notes": [], "host_crystal": {"space_group": "Pm-3m", "a_b_c_Å": {"PBEsol": [2.862, 2.862, 2.862], "r²SCAN": [2.864, 2.864, 2.864], "RPBE": [2.916, 2.916, 2.916]}, "volume_per_atom_Å3": {"PBEsol": 11.72, "r²SCAN": 11.74, "RPBE": 12.4}, "bulk_modulus_GPa": {"PBEsol": 173, "r²SCAN": 176, "RPBE": 149}, "elastic_constants_in_PBEsol_GPa": {"C11": 225, "C12": 147, "C44": 128}}, "structure_in_PBEsol": {"point_group_within_0.04_Å": "m-3m", "in_words": "One Ge has 8 Al at 2.60 Å and 6 Ni at 2.85 Å, and lies on a site of Ni, which in the perfect crystal has 8 neighbours at a mean 2.48 Å.", "nearest_atoms_Å": ["Ge 0.00 0.00 0.00", "Al 1.50 1.50 1.50", "Al -1.50 1.50 1.50", "Al 1.50 1.50 -1.50", "Al -1.50 1.50 -1.50", "Al -1.50 -1.50 1.50", "Al 1.50 -1.50 1.50", "Al -1.50 -1.50 -1.50", "Al 1.50 -1.50 -1.50", "Ni 0.00 0.00 2.85", "Ni 2.85 0.00 0.00", "Ni -2.85 0.00 0.00", "Ni 0.00 0.00 -2.85", "Ni 0.00 2.85 0.00", "Ni 0.00 -2.85 0.00"]}, "Bader_charges_and_volumes_in_PBEsol": "Ge -1.42 e and 19.7 Å³; the perfect host's Al +1.74 e and 6.2 Å³; the perfect host's Ni -1.74 e and 17.2 Å³", "elastic_dipole_eV": {"PBEsol": [8.3, 8.3, 8.3, 0.0, 0.0, 0.0], "r²SCAN": [8.3, 8.3, 8.3, 0.0, 0.0, 0.0], "RPBE": [7.7, 7.7, 7.7, 0.0, 0.0, 0.0]}, "relaxation_volume_Å3": {"PBEsol": 7.7, "r²SCAN": 7.5, "RPBE": 8.3}, "slopes_of_the_formation_energy": {"meV_per_%_of_biaxial_strain": {"(0 0 1)": {"PBEsol": -58, "r²SCAN": -60, "RPBE": -53}}, "meV_per_%_of_strain_under_uniaxial_stress": {"[1 0 0]": {"PBEsol": -17, "r²SCAN": -18, "RPBE": -16}}}, "agreement_of_the_methods": "Each of the defect's volumes and slopes has 3 methods. Of the 3 that aren't close to zero, they agree on every sign, and their range is a median 11% of the largest size.", "series_in_PBEsol": {"hydrostatic_pressure": {"volume_change_%": [-1.5, 0.0, 1.5], "pressure_GPa": [2.68, 0.0, -2.5], "defect": {"change_in_formation_energy_meV": [126, 0, -124], "mean_distance_from_Ge_to_its_8_nearest_Al_Å": [2.582, 2.597, 2.611]}}, "biaxial_strain_on_(0 0 1)": {"strain_%": [-2.0, -1.0, 0.0, 1.0, 2.0], "stress_GPa": [-3.42, -1.75, 0.0, 1.86, 3.87], "volume_change_per_unit_strain": 0.69, "defect": {"change_in_formation_energy_meV": [103, 54, 0, -66, -136], "mean_distance_from_Ge_to_its_8_nearest_Al_Å": [2.585, 2.59, 2.597, 2.604, 2.613]}}, "uniaxial_stress_along_[1 0 0]": {"strain_%": [-1.0, 0.0, 1.0], "stress_GPa": [-1.16, 0.0, 1.02], "volume_change_per_unit_strain": 0.21, "defect": {"change_in_formation_energy_meV": [14, 0, -19], "mean_distance_from_Ge_to_its_8_nearest_Al_Å": [2.595, 2.597, 2.599]}}}, "run_times": ["PBEsol relaxation, in the DFT code (128 atoms): 23 s on 32 vCPUs (AMD EPYC).", "PBEsol relaxation and search for lower states of the perfect supercell, in the DFT code (128 atoms): 56 s on 32 vCPUs (AMD EPYC).", "PBEsol relaxation and search for lower states, in the DFT code (128 atoms): 97 s on 32 vCPUs (Intel Xeon).", "PBEsol relaxations and searches for lower states under strain of the perfect supercell, in the DFT code, 3 runs (128 atoms): 116 to 393 s each on 32 vCPUs (AMD EPYC).", "PBEsol relaxations and searches for lower states under strain, in the DFT code, 3 runs (128 atoms): 203 to 536 s each on 32 vCPUs (Intel Xeon).", "r²SCAN relaxation and search for lower states of the perfect supercell, in the DFT code (128 atoms): 123 s on 32 vCPUs (AMD EPYC).", "r²SCAN relaxation and search for lower states, in the DFT code (128 atoms): 197 s on 32 vCPUs (Intel Xeon).", "RPBE relaxation and search for lower states of the perfect supercell, in the DFT code (128 atoms): 76 s on 32 vCPUs (AMD EPYC).", "RPBE relaxation and search for lower states, in the DFT code (128 atoms): 78 s on 32 vCPUs (AMD EPYC)."]}